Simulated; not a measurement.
{"step": "Ir(CH2CCH2)* → Ir* + CH2CCH2*", "covered_by": "Si*, 26 in the cell, or 16.5 a nm²", "face": "IrSi(011)", "about": "Part of a network of reactions for the thermal atomic layer deposition of IrSi on itself. The slab was cut from the crystal at rev-vdW-DF2's lattice (a = 5.556, b = 3.295, c = 6.265 Å), and is 7.4 Å thick, with its lowest 50% of atoms held and Si outermost. In rev-vdW-DF2 it had the lowest surface energy, by only 1 to 3%, of 38 endings of 9 low-index faces that aren't polar, each in its smallest cell, at chemical potentials midway between those of the film's equilibria with its two neighbouring solids. In rev-vdW-DF2's tests of this slab with Cl, CO and an adatom, a finer k-mesh than the energies' moved an energy of adsorption by up to 0.03 eV (1.6%), and more held layers by 0.07 eV (4.1%), where the percentages are of those energies' mean size.", "method": "Plane-wave PAW DFT in our DFT code. rev-vdW-DF2 made the structures and vibrations, from starts that learned potentials proposed, and r²SCAN+rVV10, optB88-vdW and RPBE are single points on those structures. optB88-vdW is close kin to rev-vdW-DF2, so their agreement shows little. RPBE has no dispersion, so it binds large fragments too weakly, to the slab and to each other. A star marks what is adsorbed. Energies are electronic, with no zero-point energy unless they say so. PET-MAD ran with D3 dispersion. The slab is Ir48Si48, with its lowest 48 atoms held, in a cell of 1.57 nm² by 27.5 Å, with a dipole correction. Its k-mesh is 2×2 shifted for structures and 2×2 shifted for energies, which are extrapolated from a Gaussian smearing of 0.2 eV. Each energy had a search for lower electronic states. rev-vdW-DF2's also tested for a magnet, and the other methods have spin only where it found one. In a bond or a structure the slab's atoms are marked (s) and the layer's (l), and z is from the slab's highest atom under the layer alone. Atoms count as bonded within 1.22 times the sum of their covalent radii plus 0.1 Å, and hollows of different stacking aren't told apart. Wavenumbers are with the slab held still, so by the reduced mass the stretch of a bond to one of its atoms is too low, by up to about half where that atom is much the lighter. The layer is held still too, so the stretch of a heavy atom's bond to one of its light atoms can be several times too low. The layer serves as the surface. Its atoms stay near their places in the lowest arrangement found in which all touch the slab, and none of the slab's moves by over about 1.8 Å. Each energy is taken against that layer alone. Whatever the equation names is added to the whole layer. Whether such a layer would form, or last at a process's temperature, isn't tested here. Each reactant and product is at its lowest found, in a cell of its own with the whole layer.", "the_layer_alone_in_rev-vdW-DF2": {"copies_by_their_bonds": {"Si to 1 Si": 8, "Si to 1 Ir and 1 Si": 7, "Si to 2 Ir and 1 Si": 5, "Si to 1 Ir and 2 Si": 4, "Si to 2 Ir": 1, "no bond to the slab": 1}, "contacts_of_bonding_length_between_copies": {"Si–Si": 40}}, "search": "The learned potential PET-MAD began 32 scans, and refined the lowest. DFT tried 3 of its lowest paths, and a lower one may exist. Moves between sites are taken to be faster than the step.", "known_errors": ["Against 15 barriers of small molecules on Ru, Rh, Ir and NiAl, derived from measurements (three are those of functionals that match molecular beams, one of them RPBE), the mean absolute error was 0.41 eV (46% of the mean size) in rev-vdW-DF2, 0.50 (55%) in r²SCAN+rVV10, 0.35 (39%) in optB88-vdW and 0.16 (18%) in RPBE. On average rev-vdW-DF2 put the 7 from the gas 0.56 eV (77%) too low, the 5 splittings on the surface 0.29 eV (31%) too low and the 3 recombinations 0.28 eV (22%) too high. In rev-vdW-DF2, 29 differences between them of over 0.2 eV (0.87 on average) were 58% off, and 86% had the right sign. So rev-vdW-DF2 missed our pass mark (0.2 eV and 25%, with differences under 50% off and 85% right in sign). RPBE met it. Trends between faces are barely tested. No measured case had a halogen, a precursor or a large ligand, or was on Mo or a silicide.", "In all 26 whole reactions that were checked against tabulated enthalpies (of metal halides, carbonyls and RuO₄), all four methods put the way from the gaseous precursor to the film too far uphill, by a mean 1.6 to 1.9 eV a molecule (47% to 57% of the mean size). Their spread doesn't show this error, and how it's shared among the steps is unknown.", "That check is of clean faces. Among spectators only two values were checked, water's binding among O on Ru and CO's barrier to burning among O on Rh (with 0.44 of a layer, against the measured 0.5), and the mean absolute error was 0.18 eV (20% of the mean size) in rev-vdW-DF2, 0.33 (37%) in r²SCAN+rVV10, 0.18 (21%) in optB88-vdW and 0.27 (30%) in RPBE. These are too few for a pass.", "A lower arrangement may exist. A fragment that is no step's reactant has seldom had such a start.", "Of 161 random states and tops on covered faces, a search twice as long from another seed found one lower by over 0.1 eV for 29 (18%), by 1.12 eV at most, and only a higher one for 25. It found one for 1 of the 2 that had none.", "In 14 random cases with no spin in the narrower cells, VASP's r²SCAN+rVV10 gave the saddles' heights over their two ends within 0.008 eV of this program's on average (1.0% of their mean size), and 0.04 eV at worst."], "outcome": "The top is a saddle that was converged on DFT's forces, with a negative curvature along its mode. DFT relaxations from its two sides gave the structures before and after it. Those could stop at 0.05 eV/Å, so either may be a shelf and no true minimum.", "top_above_the_reactants_eV": {"covered": {"rev-vdW-DF2": 1.01, "r²SCAN+rVV10": 0.97, "optB88-vdW": 0.87, "RPBE": 0.66, "range": "0.35 eV, 40% of their mean size (0.14 eV without RPBE)"}, "clean": {"rev-vdW-DF2": 1.09, "r²SCAN+rVV10": 1.06, "optB88-vdW": 1.1, "RPBE": 1.03}}, "top_above_the_products_eV": {"covered": {"rev-vdW-DF2": 2.41, "r²SCAN+rVV10": 2.28, "optB88-vdW": 2.58, "RPBE": 1.9, "range": "0.68 eV, 30% of their mean size (0.30 eV without RPBE)"}, "clean": {"rev-vdW-DF2": 0.51, "r²SCAN+rVV10": 0.56, "optB88-vdW": 0.49, "RPBE": 0.39}}, "reaction_energy_eV": {"covered": {"rev-vdW-DF2": -1.4, "r²SCAN+rVV10": -1.31, "optB88-vdW": -1.71, "RPBE": -1.24, "range": "0.47 eV, 33% of their mean size (0.40 eV without RPBE)", "signs": "agree"}, "clean": {"rev-vdW-DF2": 0.58, "r²SCAN+rVV10": 0.51, "optB88-vdW": 0.61, "RPBE": 0.63}}, "rise_of_the_top_from_the_clean_face_eV": {"rev-vdW-DF2": -1.16, "r²SCAN+rVV10": -1.2, "optB88-vdW": -1.36, "RPBE": -1.66, "range": "0.50 eV, 37% of their mean size (0.20 eV without RPBE)", "signs": "agree"}, "rates": {"about": "By transition-state theory, at kT/h over the highest in free energy of the top and the two sides, with no tunnelling, diffusion or count of equivalent paths. Where two fragments meet, a constant is per site, and is to be multiplied by both coverages. The adsorbate's atoms vibrate harmonically on a rigid slab, with imaginary modes and those under 50 cm⁻¹ raised to that, which understates the entropy of what is loosely bound. They leave out the layer's own vibrations and the entropy of its arrangements.", "°C": [200, 300, 400], "forward": {"rev-vdW-DF2_zero_point_change_to_the_top_eV": -0.08, "rev-vdW-DF2_prefactor_over_the_top_at_300_°C_per_s": "6.3e+13", "log10_rate_constant_per_s": {"rev-vdW-DF2": [3.8, 5.6, 6.9], "r²SCAN+rVV10": [4.3, 6.0, 7.3], "optB88-vdW": [5.3, 6.9, 8.0], "RPBE": [7.5, 8.7, 9.6], "range": [3.7, 3.1, 2.7], "range_without_RPBE": [1.5, 1.3, 1.1]}}, "backward": {"rev-vdW-DF2_zero_point_change_to_the_top_eV": -0.08, "rev-vdW-DF2_prefactor_over_the_top_at_300_°C_per_s": "4.0e+13", "log10_rate_constant_per_s": {"rev-vdW-DF2": [-11.3, -6.9, -3.7], "r²SCAN+rVV10": [-9.8, -5.7, -2.7], "optB88-vdW": [-13.1, -8.3, -5.0], "RPBE": [-5.8, -2.3, 0.1], "range": [7.3, 6.0, 5.1], "range_without_RPBE": [3.3, 2.6, 2.3]}}}, "in_rev-vdW-DF2": {"apart": {"Ir(CH2CCH2)*": "Ir to 5 Si; C to 1 Si", "Ir*": "Ir to 6 Si", "CH2CCH2*": "C to 1 Si (×2)"}, "along_the_path": {"before": {"eV_against_the_top_on_the_structures_mesh": -0.84, "parting_Ir1–C2_Å": 2.19, "bonded": "Ir to 5 Si; C to 1 Si"}, "top": {"eV_against_the_top_on_the_structures_mesh": 0.0, "parting_Ir1–C2_Å": 3.09, "bonded": "Ir to 5 Si; C to 1 Si"}, "after": {"eV_against_the_top_on_the_structures_mesh": -0.11, "parting_Ir1–C2_Å": 3.98, "bonded": "Ir to 5 Si; C to 1 Si"}}, "at_the_top": {"bonds_to_the_slab_Å": {"Ir1–Si(l)": [2.24, 2.28, 2.41, 2.45, 2.55], "C5–Si(l)": [1.89]}, "own_bonds_Å": {"C2–H3": 1.09, "C2–H4": 1.09, "C2–C5": 1.41, "C5–C6": 1.38, "C6–H7": 1.09, "C6–H8": 1.09}, "bader_charge_e": -2.29, "bader_charges_e": {"Ir1": -1.63, "C2": -0.09, "H3": 0.03, "H4": 0.04, "C5": -0.64, "C6": -0.05, "H7": 0.02, "H8": 0.03}, "work_function_eV": {"the_layer_alone": 4.77, "with_it": 4.47}, "moment_of_the_cell_μB": 0.81, "wavenumbers_cm-1": "121i 59 67 122 140 152 209 258 375 433 507 551 751 807 952 1004 1219 1332 1434 1467 3012 3029 3099 3122", "structure_Å": "Ir1 0.00 0.00 2.63; C2 -0.90 0.83 5.46; H3 -0.51 1.63 4.83; H4 -0.42 0.69 6.44; C5 -2.07 0.12 5.13; C6 -2.75 -0.71 5.98; H7 -3.65 -1.25 5.67; H8 -2.41 -0.87 7.01; Si(l) 2.04 0.94 1.41; Si(l) -2.33 0.16 3.25; Si(l) -0.93 -1.17 0.96; Si(l) 2.04 -1.35 2.52; Si(l) -0.33 1.97 1.53"}}, "doubts": ["Some of these results are doubtful; see the notes after them."], "notes_on_the_results": {"doubts": ["Ir(CH2CCH2)* moves an atom of the slab or the layer by 1.08 Å, so it doesn't simply lie on the face as that was cut.", "Ir* moves distant atoms of the slab or the layer by up to 0.57 Å, so its energy may include a change of the face itself.", "CH2CCH2* moves an atom of the slab or the layer by 1.18 Å, so it doesn't simply lie on the face as that was cut.", "The top moves an atom of the slab or the layer by 1.08 Å, so it doesn't simply lie on the face as that was cut.", "In rev-vdW-DF2 the minimum just after the top is shallow, and lies about 2.30 eV above the products' own states. The way on from there wasn't followed, so the barrier may be too low."]}, "run_times": ["a search for a fragment's layers with the learned potential PET-MAD (132 atoms): 5,184 s on 16 vCPUs (AMD EPYC).", "anneals by molecular dynamics, and relaxations with a learned potential, and not DFT (122 atoms): 131 s on one shared H100.", "relaxations with a learned potential, and not DFT (122 atoms): 2 s on one shared H100.", "rev-vdW-DF2 relaxation of a slab in our DFT code, 5 runs (122 atoms): 111 to 223 s each on 16 vCPUs (AMD EPYC, Intel Xeon).", "rev-vdW-DF2 single point on a slab in our DFT code, with a search for lower electronic states, 4 runs (122 to 130 atoms): 140 to 605 s each on 16 vCPUs (AMD EPYC, Intel Xeon).", "a search for a fragment's poses with the learned potential PET-MAD (130 atoms): 1,456 s on 16 vCPUs (AMD EPYC).", "a search for a step's saddles with the learned potential PET-MAD (130 atoms): 1,846 s on 16 vCPUs (AMD EPYC).", "rev-vdW-DF2 search for a saddle and its ends in our DFT code, with the learned potential PET-MAD choosing the steps (130 atoms): 4,022 s on 16 vCPUs (Intel Xeon).", "r²SCAN+rVV10 single point on a slab in our DFT code, with a search for lower electronic states, 2 runs (122 to 130 atoms): 224 to 627 s each on 16 vCPUs (AMD EPYC).", "optB88-vdW single point on a slab in our DFT code, with a search for lower electronic states, 2 runs (122 to 130 atoms): 60 to 334 s each on 16 vCPUs (AMD EPYC).", "RPBE single point on a slab in our DFT code, with a search for lower electronic states, 2 runs (122 to 130 atoms): 109 to 353 s each on 16 vCPUs (AMD EPYC, Intel Xeon).", "rev-vdW-DF2 force constants of an adsorbate by finite differences in our DFT code, 2 runs (130 atoms): 1,029 to 1,505 s each on 16 vCPUs (AMD EPYC, Intel Xeon)."]}